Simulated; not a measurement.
{"formula": "RaSiO3", "space_group": "P2_12_12_1", "property": "electric field gradients and quadrupole couplings", "method": {"name": "r²SCAN", "program": "dft", "known_error": "In our tests on 74 crystals, 83 quadrupole couplings of various elements lay typically 10% from the measured ones, and within 25% four times in five, though small ones can be far off."}, "notes": ["The gradients are for atoms at rest. Vzz is the tensor's principal value of largest size. A coupling is the size of eQVzz/h, for the isotope's tabulated quadrupole moment Q (Stone, IAEA, INDC(NDS)-0833, 2021). A site's number counts its element's sites in the structure's order.", "We haven't compared a gradient at Ra with measurement, so the known error doesn't cover it.", "The values leave out spin–orbit coupling.", "The remaining notes are on the crystal's structure and ground state.", "Nearly all the compounds of Ra from which the hull is built are copies of like elements' compounds, so a missing competing phase is likelier than usual.", "The gap in r²SCAN is typically 20 to 30% too narrow, by our tests."], "caution": "Some of these results are doubtful; see the notes after them.", "values": {"sites": {"Ra": {"Vzz_1e21_V_per_m2": 27.0, "asymmetry": 0.72}, "Si": {"Vzz_1e21_V_per_m2": -4.05, "asymmetry": 0.81}, "O1": {"Vzz_1e21_V_per_m2": 6.91, "asymmetry": 0.35, "Vzz_axis": "at 23° to its shortest bond (to Si)", "isotope": "17O", "quadrupole_coupling_size_MHz": 4.28, "highest_NQR_line_MHz": 1.26}, "O2": {"Vzz_1e21_V_per_m2": 3.99, "asymmetry": 0.21, "Vzz_axis": "towards a neighbouring Si", "isotope": "17O", "quadrupole_coupling_size_MHz": 2.47, "highest_NQR_line_MHz": 0.735}, "O3": {"Vzz_1e21_V_per_m2": 3.31, "asymmetry": 0.66, "Vzz_axis": "towards a neighbouring Si", "isotope": "17O", "quadrupole_coupling_size_MHz": 2.05, "highest_NQR_line_MHz": 0.574}}}, "structure": {"cell": {"a": 4.68, "b": 5.761, "c": 12.656}, "sites": [["Ra", "4a", 0.2319, 0.1923, 0.1443], ["Si", "4a", 0.1791, 0.7933, 0.9271], ["O", "4a", 0.1664, 0.276, 0.5413], ["O", "4a", 0.2415, 0.6039, 0.8374], ["O", "4a", 0.2428, 0.059, 0.8979]], "relaxed_in": "r²SCAN", "starting_structure": "a guess, made by putting other elements into another crystal's structure, with its cell estimated from like compounds, by learned potentials and a fit to DFT's volumes"}, "ground_state": {"method": "r²SCAN", "program": "dft", "energy_above_hull_meV_per_atom": 0, "magnetic_order": "none"}, "notes_on_the_results": {"notes": ["By Löwdin's projections, O1's p orbital along the axis of Vzz holds 1.60 electrons, and the two across it 1.78 each on average; O2's p orbital along the axis of Vzz holds 1.64 electrons, and the two across it 1.74 each on average; O3's p orbital along the axis of Vzz holds 1.64 electrons, and the two across it 1.74 each on average. These counts move charge from anions to cations, so they compare only between sites with like neighbours, and to about 0.03 electron. In our tests an imbalance of under 0.2 electron followed the gradient poorly.", "Where the asymmetry is near 1, Vzz's sign and axis say little."]}, "run_times": {"this_property": ["r²SCAN single point with electric field gradients (20 atoms, 120 k-points): 69 s on 4 vCPUs (Intel Xeon).", "r²SCAN single point (20 atoms, 120 k-points): 1.8 min on 4 vCPUs (Intel Xeon).", "Together these used 12 vCPU-minutes."]}}